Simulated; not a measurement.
{"formula": "CaMgSi", "space_group": "Pnma", "property": "sound speeds, the Debye temperature, and rough estimates of the thermal conductivity", "method": {"name": "Christoffel's equation for sound, starting from the crystal as relaxed in r²SCAN", "program": "dft", "run_in": "r²SCAN", "by_quantity": ["Debye temperature, longitudinal speed of sound, transverse speed of sound: r²SCAN, from the elastic constants"], "in_general": "The elastic constants, from strained cells in the ground state's own method, give the speeds and the Debye temperature. Cahill's model gives the conductivity of a glass, and Slack's formula a rough one for the crystal, with no scattering calculated and the anharmonicity guessed from Poisson's ratio. In our test on 51 measured crystals, with r²SCAN's elastic constants, Slack's was typically off by a factor of 2.6, either way. The ground state's own program gives the stresses. Our own scripts fit the elastic constants to them, and apply the published formulas."}, "values": {"longitudinal_sound_speed_of_a_polycrystal_in_km/s": 7.07, "shear_sound_speed_of_a_polycrystal_in_km/s": 4.44, "Debye_mean_of_the_sound_speeds_in_km/s": 4.87, "highest_sound_speed_in_any_direction_in_km/s": 7.52, "lowest_sound_speed_in_any_direction_in_km/s": 3.9, "acoustic_impedance_of_a_polycrystal_in_MRayl": 15.9, "Debye_temperature_from_the_elastic_constants_in_K": 511, "least_lattice_thermal_conductivity_at_300_K_by_Cahill's_model_in_W/(m_K)": 0.94, "lattice_thermal_conductivity_at_300_K_by_Slack's_formula_in_W/(m_K)": 17.3}, "structure": {"cell": {"a": 7.473, "b": 4.426, "c": 8.272}, "sites": [["Ca", "4c", 0.0189, 0.25, 0.1811], ["Mg", "4c", 0.1435, 0.25, 0.5639], ["Si", "4c", 0.271, 0.25, 0.8861]], "relaxed_in": "r²SCAN", "starting_structure": "a measured one from the Crystallography Open Database"}, "notes_on_the_results": {"notes": ["Sound, from the elastic constants by the DFT code's r²SCAN: in a polycrystal 7.07 km/s lengthwise and 4.44 in shear, from a bulk modulus of 53.3 GPa, a shear modulus of 44.2 GPa and a density of 2.24 g/cm³. Its acoustic impedance is 15.9 MRayl.", "The three waves' speeds in km/s are 7.19, 4.49 and 4.31 along a; 7.30, 4.87 and 4.49 along b; 6.42, 4.87 and 4.31 along c. Over all directions they range from 3.90 to 7.52.", "Debye temperature: 511 K, from a mean speed of 4.87 km/s, which is over the single crystal's directions and weights the slowest waves most.", "Cahill's model gives 0.94 W/(m K) at 300 K for the conductivity that its lattice would have as a glass, which is roughly the least that it could have.", "Slack's formula gives 17 W/(m K) at 300 K, for 12 atoms in the primitive cell and a Grüneisen parameter of 1.20, which is only guessed from Poisson's ratio, 0.18. No scattering of phonons was calculated."]}, "run_times": {"this_calculation": ["r²SCAN relaxation in a fixed cell for the elastic constants, 6 runs (12 atoms, 1,080 k-points): from 59 s to 2.0 min (both of those: 3 steps) on 16 vCPUs, summing to 8.1 min."]}}